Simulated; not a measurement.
{"formula": "Sr2YTaO6", "space_group": "P2_1/c", "property": "Seebeck coefficient against doping and temperature", "of": {"carriers": "electrons"}, "method": {"name": "Boltzmann equation at a constant relaxation time, on r²SCAN's bands with spin–orbit coupling", "program": "The DFT code and BoltzTraP2 26.3.1", "known_error": "In our only tests with gaps over 1 eV in r²SCAN, on three oxides and TiCoSb, whose gaps reach 2.2 eV, it fell short of all 14 measured coefficients, typically by a third. Our checks add no k-points between the lines that a note describes, so a value can occasionally be off by several times what they show, above all where many bands cross near an edge, as in a supercell."}, "notes": ["Each mass is that of one parabolic band with as many electrons and the same conductivity or Seebeck coefficient.", "The values without an axis are for grains of all orientations side by side. In so low a symmetry the axes are the conductivity's principal ones, which are found anew at each doping and temperature.", "While one sign of carrier conducts, the coefficient depends on how the relaxation time changes with energy, and not on its length. The second set of values has scattering in proportion to the density of states, which in doped crystals missed measurements by more, nearly always falling short, and sometimes had the wrong sign.", "Doping only moves the Fermi level in the static crystal's bands, which is crude at 10²¹ per cm³. Phonon drag and polarons are left out, and whether the crystal can be so doped or so heated isn't calculated.", "The remaining notes are on the crystal's structure and ground state.", "In a wide-gap oxide of Ti, V, Nb, Ta, Mo or W, the gap in r²SCAN is typically 0 to 15% below the measured edge of absorption, by our tests."], "structure": {"cell": {"a": 5.808, "b": 5.883, "c": 10.069, "beta": 125.03}, "sites": [["Sr", "4e", 0.258, 0.0362, 0.7497], ["Y", "2a", 0, 0, 0], ["Ta", "2d", 0.5, 0, 0.5], ["O", "4e", 0.1848, 0.0237, 0.2655], ["O", "4e", 0.2678, 0.6973, 0.041], ["O", "4e", 0.3502, 0.226, 0.0447]], "relaxed_in": "r²SCAN", "starting_structure": "a measured one from the Crystallography Open Database"}, "values": {"net_doping_per_cm3": [1e+18, 1e+19, 1e+20, 1e+21], "seebeck_coefficient_microvolt_per_K": {"300 K": [-486, -293, -144, -83], "600 K": [-647, -451, -271, -136], "900 K": [-733, -535, -343, -172]}, "seebeck_coefficient_with_scattering_by_density_of_states_microvolt_per_K": {"300 K": [-413, -219, -58, -33], "600 K": [-522, -325, -145, -64], "900 K": [-605, -408, -221, -97]}, "seebeck_coefficient_by_axis_microvolt_per_K": {"best conducting": {"300 K": [-488, -295, -144, -85], "600 K": [-644, -447, -267, -138], "900 K": [-736, -538, -346, -175]}, "second": {"300 K": [-483, -291, -143, -80], "600 K": [-648, -452, -273, -132], "900 K": [-728, -530, -338, -167]}, "third": {"300 K": [-486, -293, -145, -85], "600 K": [-649, -453, -274, -138], "900 K": [-736, -538, -346, -174]}}, "conductivity_over_relaxation_time_1e18_per_ohm_m_s": {"300 K": [0.03, 0.3, 2.7, 24], "600 K": [0.026, 0.26, 2.5, 23], "900 K": [0.024, 0.24, 2.4, 22]}, "conductivity_over_relaxation_time_by_axis_1e18_per_ohm_m_s": {"best conducting": {"300 K": [0.032, 0.32, 2.9, 25], "600 K": [0.028, 0.28, 2.7, 25], "900 K": [0.025, 0.25, 2.5, 24]}, "second": {"300 K": [0.032, 0.31, 2.8, 25], "600 K": [0.027, 0.27, 2.6, 24], "900 K": [0.025, 0.25, 2.5, 23]}, "third": {"300 K": [0.027, 0.27, 2.4, 22], "600 K": [0.024, 0.24, 2.3, 22], "900 K": [0.022, 0.22, 2.2, 21]}}, "fermi_level_above_the_conduction_band_bottom_eV": {"300 K": [-0.08, -0.01, 0.07, 0.22], "600 K": [-0.23, -0.11, 0.02, 0.2], "900 K": [-0.42, -0.24, -0.05, 0.17]}, "conductivity_mass_in_electron_masses": {"300 K": [0.93, 0.94, 1.0, 1.2], "600 K": [1.1, 1.1, 1.1, 1.2], "900 K": [1.2, 1.2, 1.2, 1.3]}, "seebeck_mass_in_electron_masses": {"300 K": [0.94, 0.96, 1.2, 2.9], "600 K": [1.6, 1.7, 1.9, 2.6], "900 K": [2.1, 2.1, 2.2, 2.5]}, "highest_power_factor_over_relaxation_time_1e10_W_per_m_K2_s": {"300 K": 17, "600 K": 43, "900 K": 66}, "doping_at_that_power_factor_per_cm3": {"300 K": 1e+21, "600 K": 1e+21, "900 K": 1e+21}, "seebeck_coefficient_at_that_power_factor_microvolt_per_K": {"300 K": -83, "600 K": -136, "900 K": -172}, "with_a_coefficient_of_at_least_100_microvolt_per_K": {"highest_power_factor_over_relaxation_time_1e10_W_per_m_K2_s": {"300 K": 13}, "doping_at_that_power_factor_per_cm3": {"300 K": 5e+20}, "seebeck_coefficient_at_that_power_factor_microvolt_per_K": {"300 K": -100}}, "gap_of_these_bands_eV": 4.38}, "ground_state": {"method": "r²SCAN", "program": "dft", "energy_above_hull_meV_per_atom": 0, "magnetic_order": "none"}, "notes_on_the_results": {"notes": ["The bands have a gap of 4.38 eV, against a gap of 4.43 eV without spin–orbit coupling.", "Within 0.3 eV of their bottom, the conduction bands have minima at Γ (one valley), at Γ (one valley, 0.10 eV higher), at the zone-boundary point k = (0.5, 0.5, −0.5) (one valley, 0.24 eV higher) and at Γ (one valley, 0.30 eV higher). Here k is in the reciprocal axes of the conventional cell. Valleys with a barrier of under 15 meV between them count as one. Where two bands cross, the interpolation can make the crossing look like a valley.", "The sums count the calculated bands' states within 1.2 eV of the band edges, with BoltzTraP2's limit on the Fermi function's argument (fd._FD_XMAX) set to 60. For the second set, our script finds the mean squared velocity at each energy in bins of 0.005 meV, on up to eight randomly shifted k-meshes.", "BoltzTraP2 interpolated the bands from 629 k-points that symmetry leaves distinct, and misses further points near the edges by about 2 meV. The crystal's lattice planes lie up to 8.2 Å apart, so each k-point near a band edge was put on a line of 12 across the zone, at right angles to those planes. As a check, the sums were repeated with lines of half as many, and with a Fourier series that is smoother from one line to the next, each time with other random shifts. That changes the given tables of Seebeck coefficients and conductivities by 1% or less, with a coefficient's size taken as at least 86 μV/K and at most 500.", "The highest power factor is sought among the dopings of 10¹⁷ to 10²¹ per cm³ that give the coefficient the carriers' own sign, and leave the Fermi level within 0.5 eV of the gap. At 300, 600 and 900 K it is still rising at one of those limits. At 300 K its coefficient is under 100 μV/K in size, so the carriers' own conduction of heat would leave a poor thermoelectric."]}, "run_times": {"this_property": ["r²SCAN+SOC single point with band energies, 4 runs (20 atoms, 36 k-points): from 29 s (bands at 48 k-points) to 3.4 min (bands at 209 k-points) on 16 vCPUs, summing to 7.2 min.", "BoltzTraP2, band interpolation and Boltzmann transport, 3 runs (20 atoms, 23 bands): from 29 s (320 irreducible k-points) to 32 s (629 irreducible k-points) on 4 vCPUs (AMD EPYC), summing to 92 s.", "BoltzTraP2, band interpolation and search for valleys (20 atoms, 23 bands, 217 irreducible k-points): 3 s on 4 vCPUs (AMD EPYC).", "Together these used 2.0 vCPU-hours."]}}